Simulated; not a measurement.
{"formula": "NaPO3NH3", "space_group": "P6_3", "property": "large polarons", "method": {"name": "r²SCAN, by Fröhlich's model and Feynman's solution of it, from the band masses, the Born charges and the vibrations at Γ", "program": "dft", "known_error": "In our tests on six simple semiconductors and halides, the electrons' coupling lay within 20% of the value that follows from measurements in five (listed by Devreese, arXiv:cond-mat/0004497) and was half of it in CuCl (whose measured phonon we took from memory), and holes, edges of d or f bands and compounds of Pb, Bi or Po weren't tested."}, "notes": ["Masses are in electron masses, at the polar phonons' energy from each band edge, and α is the Fröhlich coupling. The model leaves out short-range forces, which can trap a carrier whatever its α.", "The remaining notes are on the crystal's structure and ground state.", "The gap in r²SCAN is typically 20 to 30% too narrow, by our tests."], "caution": "Some of these results are doubtful; see the notes after them.", "structure": {"cell": {"a": 5.743, "c": 5.995}, "sites": [["Na", "2a", 0, 0, 0], ["P", "2b", "1/3", "2/3", 0.1901], ["O", "6c", 0.1495, 0.3739, 0.2485], ["N", "2b", "1/3", "2/3", 0.8923], ["H", "6c", 0.1549, 0.6473, 0.8314]], "relaxed_in": "r²SCAN", "starting_structure": "a calculated one from the Materials Project"}, "values": {"electron_frohlich_coupling": 2.4, "electron_polaron_binding_meV": 170, "electron_polaron_mass_m_e": 0.82, "hole_frohlich_coupling": 11.8, "hole_polaron_binding_meV": null, "hole_polaron_mass_m_e": null, "mean_longitudinal_polar_phonon_meV": 68}, "ground_state": {"method": "r²SCAN", "program": "dft", "energy_above_hull_meV_per_atom": 0, "magnetic_order": "none"}, "notes_on_the_results": {"notes": ["ε∞ is 2.41 and ε₀ is 5.21, and 1/ε∞ − 1/ε₀, as a mean over directions, is 0.222. The longitudinal polar modes that screen most lie between 30 and 153 meV. One mean stands for them only roughly.", "Electrons, at Γ: the conductivity mass is 0.51, and α uses ⟨√m⟩² = 0.51. Summed over the polar modes, α is 2.40, and with a mean phonon of 68 meV the length √(ħ/2mω) is 10.5 Å. The polaron is bound by 170 meV, and its mass is 0.82.", "Holes, at Γ: the conductivity mass is 12, and α uses ⟨√m⟩² = 12. Summed over the polar modes, α is 11.76, and with a mean phonon of 68 meV the length √(ħ/2mω) is 2.1 Å. The polaron is bound by 1200 meV, and its mass is 3300. The polaron's binding and mass count as no value, since so strongly coupled a carrier may well trap itself and hop, which a large polaron's model doesn't describe."]}, "run_times": {"this_property": ["r²SCAN DFPT Γ-point phonons, permittivity and Born charges with their ground state (18 atoms, 4×4×4 k-mesh, further k-points of its own for the field's response): 21 s on 16 vCPUs (AMD EPYC).", "r²SCAN single point with band energies (18 atoms, 4×4×4 k-mesh, bands at 49 k-points): 13 s on 4 vCPUs (AMD EPYC).", "Together these used 6.5 vCPU-minutes."]}}